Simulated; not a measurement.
{"formula": "LiNdGe", "space_group": "P-62m", "property": "Bader charges", "method": {"name": "r²SCAN, with Bader's analysis of the density", "program": "our DFT code", "known_error": "In our tests on ten compounds of lanthanides with 4f in the core, our DFT code's charge on the lanthanide was 0.03 to 0.08 e higher than VASP's, and no other element's differed by more."}, "notes": ["Sites are numbered by element in the order of the structure's list, and are given only where an element's atoms differ by 0.05 e or more.", "A Bader charge is not an oxidation state: in a salt it's usually smaller, and in an alloy it also counts how the atoms share the space.", "Our own script averages the atoms' charges, and gives any maximum of the density on a bond between two like atoms of a non-metal or metalloid to those atoms.", "Electrons between the atoms, as in an electride, count as an atom's unless the density has a maximum there.", "The remaining notes are on the crystal's structure and ground state.", "Nd is calculated as trivalent, with its 4f electrons held in the core, so their moment and levels are left out. Its PAW file is pslibrary's, regenerated with an added f projector that was set by agreement with VASP."], "caution": "The crystal's structure or ground state is in some doubt; see the notes after the results.", "structure": {"cell": {"a": 7.316, "c": 4.353}, "sites": [["Li", "3f", 0.2326, 0, 0], ["Nd", "3g", 0.5822, 0, 0.5], ["Ge", "1b", 0, 0, 0.5], ["Ge", "2c", "1/3", "2/3", 0]], "relaxed_in": "r²SCAN", "starting_structure": "a calculated one from the Materials Project"}, "values": {"mean_charges_e": {"Li": 0.85, "Nd": 1.4, "Ge": -2.24}, "charges_of_unlike_sites_e": {"Ge1": -2.42, "Ge2": -2.15}, "mean_basin_volumes_Å3": {"Li": 3.9, "Nd": 23.1, "Ge": 40.3}}, "ground_state": {"method": "r²SCAN", "program": "our DFT code", "energy_above_hull_meV_per_atom": 0, "magnetic_order_without_4f_moments": "none"}, "notes_on_the_results": {"notes": ["The remaining notes are on the crystal's structure and ground state.", "The ground state's bands, in r²SCAN, touch or overlap only slightly, and that functional can close a real gap."]}, "run_times": {"this_property": ["Our DFT code, r²SCAN single point with Bader charges (9 atoms, 588 k-points): 24 s on 4 vCPUs (AMD EPYC)."]}}